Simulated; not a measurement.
{"formula": "Ba2Ru3O10", "space_group": "C2/m", "property": "relaxed structure and formation energy", "method": {"name": "r²SCAN", "program": "dft", "known_error": "On oxides and halides in our tests, it missed measured formation enthalpies by 0.07 eV per atom and volumes by 1% on average. Its competing phases and elements may have used any of our builds. Put on one zero, their energies agreed within 0.13 meV per atom in nine of ten, but about one magnetic run in fifty ended in another state."}, "notes": ["The hull is built from a list of measured and predicted phases of these elements, in the same method. Most of those were relaxed by a learned potential and then loosely by DFT, which in a few left the potential's cell as it was.", "In our tests the cohesive energies of 22 transition metals missed by 0.4 eV per atom on average, and a compound carries its elements' errors in proportion.", "A label such as Ru1 counts that element's sites, in the structure's order.", "The formation energy is relative to bcc Ba, hcp Ru and O₂ molecules.", "Its gap is called direct or indirect in the zone of the magnetic cell, which is twice as large as the crystal's primitive cell and folds its bands.", "The calculation leaves out spin–orbit coupling, which is strong on Ru, and can change or remove the moments, and with them the order and any gap.", "r²SCAN can choose the wrong magnetic order, or give one to a crystal that really has none."], "caution": "Some of these results are doubtful; see the notes after them.", "structure": {"cell": {"a": 11.756, "b": 5.762, "c": 6.516, "beta": 104.77}, "sites": [["Ba", "4i", 0.3274, 0, 0.8476], ["Ru", "2a", 0, 0, 0], ["Ru", "4h", 0, 0.2362, 0.5], ["O", "4i", 0.1232, 0, 0.5428], ["O", "4i", 0.1584, 0, 0.088], ["O", "4i", 0.3939, 0, 0.4663], ["O", "8j", 0.0106, 0.2492, 0.8026]], "relaxed_in": "r²SCAN", "before_relaxation": {"source": "a calculated one from the Open Quantum Materials Database", "space_group": "C2/m", "cell": {"a": 11.359, "b": 5.631, "c": 6.582, "beta": 103.62}, "sites": [["Ba", "4i", 0.3216, 0, 0.8443], ["Ru", "2a", 0, 0, 0], ["Ru", "4h", 0, 0.2276, 0.5], ["O", "4i", 0.1328, 0, 0.5191], ["O", "4i", 0.1685, 0, 0.1063], ["O", "4i", 0.3907, 0, 0.4765], ["O", "8j", 0.0212, 0.2457, 0.8051]]}}, "values": {"formation_energy_eV_per_atom": -1.664, "energy_above_hull_meV_per_atom": 61, "cohesive_energy_eV_per_atom": 5.09, "band_gap_eV": 0.26, "gap_is_direct": true, "least_direct_gap_eV": 0.26, "density_g_per_cm3": 5.74, "volume_Å3_per_atom": 14.23, "magnetic_order": "antiferromagnetic", "kind_of_order_is_decided_in_this_method": true, "net_moment_μB_per_formula_unit": 0.0, "dimensions_of_bonding": 3, "is_polar": false, "nearest_neighbours_Å": {"Ru–O": 1.8, "Ba–O": 2.67}, "neighbours": {"Ba": "9 O at 2.67 to 2.95 Å", "Ru1": "6 O (2 at 1.80 and 4 at 1.95 Å) [RuO₆ octahedron, angles 85 to 95°]", "Ru2": "6 O (2 at 1.94 and 4 at 1.95 Å) [RuO₆ octahedron, angles 77 to 96°]", "O1 and O3": "2 Ru at 1.94 to 1.95 Å (88 to 103° apart) and 1 Ba at 2.70 to 2.79 Å", "O2": "1 Ru at 1.80 Å and 3 Ba (1 at 2.83 and 2 at 2.91 Å)", "O4": "2 Ru at 1.95 Å (130° apart) and 2 Ba at 2.67 and 2.95 Å"}, "shortest_distances_of_other_pairs_Å": {"Ru–Ru": 2.72, "Ba–Ru": 3.52}, "lowest_mixture_of_other_formulas": [{"formula": "BaRu2O6", "space_group": "P-31m", "share_of_atoms": 0.75, "formation_energy_eV_per_atom": -1.666, "structure_is_by_analogy": true}, {"formula": "Ba3Ru2O9", "space_group": "R-3c", "share_of_atoms": 0.233, "formation_energy_eV_per_atom": -2.036, "structure_is_from": "Alexandria"}, {"formula": "O2", "space_group": "C2/m", "share_of_atoms": 0.017, "formation_energy_eV_per_atom": -0.028, "structure_is_from": "the Materials Project"}], "energy_above_that_mixture_meV_per_atom": 61}, "notes_on_the_results": {"notes": ["A learned potential took the relaxation's first steps, and DFT finished it. Its relaxation looked for no distortion of lower symmetry, except any that an order of spins or orbitals brings. A separate calculation of its harmonic phonons, in the same method, gave an imaginary mode. That may mean that the crystal would distort at 0 K, but in a metal or a magnet it can also be only an error of that calculation. These values are for the structure as given.", "Through its 9 O, Ba shares faces with 1 Ba and 2 Ru, edges with 2 Ba and 2 Ru, and corners with 2 Ba and 5 Ru. Through its 6 O, Ru1 shares faces with 4 Ba, and corners with 2 Ba and 4 Ru (Ru–O–Ru 130°). Through its 6 O, Ru2 shares edges with 2 Ba and 2 Ru, and corners with 4 Ba and 2 Ru (Ru–O–Ru 130°).", "Another structure of this formula, one built by analogy with a form of Ba₂Os₃O₁₀, in space group C2/m too but with its atoms arranged differently, lies 36 meV per atom below the crystal. That structure has a formation energy of −1.700 eV per atom and 13.0 Å³ per atom, and is listed with 30 atoms in its primitive cell. On its own mesh of k-points, that structure's gap is 0.1 eV in r²SCAN (a full calculation may find another magnetic order, and a gap that differs by about 1 eV).", "Against the structure on which the magnetic orders were first compared, the lowest one's relaxation strains the crystal by up to 3.4% and shifts atoms by up to 0.10 Å.", "Without a U, the gap in r²SCAN of a compound with moments on an open d shell can be several times too narrow."]}, "run_times": {"relaxation_and_ground_state": ["The learned potential PET-MAD, first guess at the structure, which DFT may not use (15 atoms): 17 s on 4 vCPUs (AMD EPYC).", "r²SCAN single point (15 atoms, 48 k-points, spin-polarised): 3.8 min on 4 vCPUs (AMD EPYC).", "r²SCAN single point, 2 runs (30 atoms, spin-polarised, light settings): 1.8 min (48 k-points) and 7.4 min (60 k-points) on 16 vCPUs (AMD EPYC).", "r²SCAN relaxation, 3 runs (spin-polarised): from 35 s (15 atoms, 192 k-points, 9 steps) to 3.1 min (30 atoms, 120 k-points, 9 steps) on 16 vCPUs (AMD EPYC), summing to 5.7 min.", "r²SCAN single point (15 atoms, 96 k-points, light settings): 13 s on 4 vCPUs (AMD EPYC).", "r²SCAN single point, 16 runs (spin-polarised): from 7 s (15 atoms, 96 k-points, light settings) to 41 s (15 atoms, 480 k-points) on 16 vCPUs (AMD EPYC), summing to 5.7 min.", "r²SCAN single point with band energies, 2 runs (30 atoms, 120 k-points, spin-polarised): 45 s (bands at 17 k-points) and 71 s (bands at 103 k-points) on 16 vCPUs (AMD EPYC).", "Together these used 6.3 vCPU-hours."]}}